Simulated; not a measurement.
{"material": "amorphous Y₀.₇Ga₀.₃O₁.₅ on GaN", "family": "amorphous insulators on GaN and silicon carbide", "design": {"channel": "GaN", "host": "Y", "guest": "Ga", "share": 0.3, "nitrogen": 0}, "what": "one periodic stack of amorphous Y₀.₇Ga₀.₃O₁.₅ and GaN(0001), with two interfaces", "formula": "Ga133Y31H18N120O75", "method": "Quenched from the melt with the learned potential PET-MAD, and partly relaxed in r²SCAN with the channel's inner planes held. The barriers use this stack's line-up, HSE06 edges for the channel, and dielectric-dependent PBE0 edges for the vibrating glass. The channel is two mirrored halves, whose backs are capped with hydrogen and face each other across a gap.", "check_against_measurements": {"summary": "Barriers for holes were compared with 18 photoemission values from three groups, mostly of simple oxides on GaN. A change of insulator within one group's values was 0.63 eV off, against 1.03 eV for predicting no change, but among the metal oxides alone it was hardly better than predicting no change. Barriers for electrons failed the same check (1.6 eV off, no better than no change), and oxynitrides, the interface's own dipole and the other properties are unchecked.", "properties": {"barrier for holes": {"bar": "missed, with an error in a change of 0.63 eV, where 0.5 was allowed and predicting no change gives 1.03", "least_change_taken_as_resolved": "0.65 eV"}}, "failed": {"barrier for electrons": "an error in a change of 1.63 eV, against a bar of 0.50 and 1.60 for predicting no change"}}, "known_limit": "Against 12 measured cases on GaN and SiC, ten of this method's conduction edges were within about 0.8 eV, as often high as low. MgO's was about 3 eV too low, and that of an oxide of Al and Ti 1.5 eV too high. So a change in the barrier for electrons between insulators was no better than predicting none.", "caveats": ["By our own rule, a cell is partly crystallised if its cations' strongest Bragg peak is over half a perfect crystal's. Glassy ones have 0.15 to 0.4 of it, and some lie between.", "The hybrid's gaps of these glasses can miss those of real films by about 2 eV either way. Silica's is 9.9 eV against a measured 8.9 (Afanas'ev and Stesmans, 2000), and MgO's barriers on GaN are 2.3 eV for holes and 0.1 for electrons, against a measured 1.2 and 2.8 (Supardan and colleagues, 2019)."], "quench_ps": 13.8, "partly_crystallised": false, "strongest_bragg_peak_of_the_cations": 0.193, "barriers_ev": {"electrons": 1.34, "holes": 1.041}, "r2scan_gap_at_one_k_point_ev": 1.803, "largest_force_left_ev_angstrom": 0.398, "structure_from_learned_potential": {"lattice_angstrom": [[9.567, 5.524, 0.0], [-9.567, 5.524, 0.0], [0.0, 0.0, 47.202]], "sites_fractional": [["Ga", 0.0005, 0.4986, 0.5989], ["Ga", 0.1674, 0.8328, 0.5917], ["Ga", 0.0016, 0.0042, 0.5936], ["Ga", 0.166, 0.3354, 0.5936], ["Ga", 0.3351, 0.6747, 0.5954], ["Ga", 0.3322, 0.1656, 0.5945], ["Ga", 0.5015, 0.5021, 0.5946], ["Ga", 0.6695, 0.833, 0.5973], ["Ga", 0.5047, 0.0019, 0.5924], ["Ga", 0.6678, 0.3359, 0.5945], ["Ga", 0.8362, 0.6694, 0.595], ["Ga", 0.8299, 0.1653, 0.5944], ["N", 0.1634, 0.6624, 0.5811], ["N", 0.3354, 0.0015, 0.5802], ["N", 0.1683, 0.1699, 0.5803], ["N", 0.3345, 0.5044, 0.5819], ["N", 0.5049, 0.8341, 0.5808], ["N", 0.4995, 0.334, 0.5813], ["N", 0.6693, 0.6664, 0.5812], ["N", 0.833, 0.0002, 0.5813], ["N", 0.6681, 0.1712, 0.5799], ["N", 0.8369, 0.5028, 0.5825], ["N", 0.9995, 0.8354, 0.5805], ["N", 0.9981, 0.334, 0.5816], ["Ga", 0.1657, 0.6645, 0.5398], ["Ga", 0.3339, 0.0007, 0.539], ["Ga", 0.167, 0.1671, 0.5392], ["Ga", 0.3338, 0.501, 0.5399], ["Ga", 0.501, 0.8328, 0.5397], ["Ga", 0.5001, 0.3335, 0.5397], ["Ga", 0.6673, 0.6671, 0.5399], ["Ga", 0.8326, 0.9996, 0.5399], ["Ga", 0.6672, 0.1676, 0.539], ["Ga", 0.8347, 0.5007, 0.5404], ["Ga", 0.9992, 0.8333, 0.5392], ["Ga", 0.9994, 0.3339, 0.54], ["N", 0.0, 0.5, 0.5258], ["N", 0.1667, 0.8333, 0.5258], ["N", 0.0, 0.0, 0.5258], ["N", 0.1667, 0.3333, 0.5258], ["N", 0.3333, 0.6667, 0.5258], ["N", 0.3333, 0.1667, 0.5258], ["N", 0.5, 0.5, 0.5258], ["N", 0.6667, 0.8333, 0.5258], ["N", 0.5, 0.0, 0.5258], ["N", 0.6667, 0.3333, 0.5258], ["N", 0.8333, 0.6667, 0.5258], ["N", 0.8333, 0.1667, 0.5258], ["Ga", 0.0, 0.5, 0.4844], ["Ga", 0.1667, 0.8333, 0.4844], ["Ga", 0.0, 0.0, 0.4844], ["Ga", 0.1667, 0.3333, 0.4844], ["Ga", 0.3333, 0.6667, 0.4844], ["Ga", 0.3333, 0.1667, 0.4844], ["Ga", 0.5, 0.5, 0.4844], ["Ga", 0.6667, 0.8333, 0.4844], ["Ga", 0.5, 0.0, 0.4844], ["Ga", 0.6667, 0.3333, 0.4844], ["Ga", 0.8333, 0.6667, 0.4844], ["Ga", 0.8333, 0.1667, 0.4844], ["N", 0.1667, 0.6667, 0.4708], ["N", 0.3333, 1.0, 0.4708], ["N", 0.1667, 0.1667, 0.4708], ["N", 0.3333, 0.5, 0.4708], ["N", 0.5, 0.8333, 0.4708], ["N", 0.5, 0.3333, 0.4708], ["N", 0.6667, 0.6667, 0.4708], ["N", 0.8333, 1.0, 0.4708], ["N", 0.6667, 0.1667, 0.4708], ["N", 0.8333, 0.5, 0.4708], ["N", 0.0, 0.8333, 0.4708], ["N", 1.0, 0.3333, 0.4708], ["Ga", 0.1667, 0.6667, 0.4293], ["Ga", 0.3333, 1.0, 0.4293], ["Ga", 0.1667, 0.1667, 0.4293], ["Ga", 0.3333, 0.5, 0.4293], ["Ga", 0.5, 0.8333, 0.4293], ["Ga", 0.5, 0.3333, 0.4293], ["Ga", 0.6667, 0.6667, 0.4293], ["Ga", 0.8333, 1.0, 0.4293], ["Ga", 0.6667, 0.1667, 0.4293], ["Ga", 0.8333, 0.5, 0.4293], ["Ga", 0.0, 0.8333, 0.4293], ["Ga", 1.0, 0.3333, 0.4293], ["N", 0.0, 0.5, 0.4158], ["N", 0.1667, 0.8333, 0.4158], ["N", 0.0, 0.0, 0.4158], ["N", 0.1667, 0.3333, 0.4158], ["N", 0.3333, 0.6667, 0.4158], ["N", 0.3333, 0.1667, 0.4158], ["N", 0.5, 0.5, 0.4158], ["N", 0.6667, 0.8333, 0.4158], ["N", 0.5, 0.0, 0.4158], ["N", 0.6667, 0.3333, 0.4158], ["N", 0.8333, 0.6667, 0.4158], ["N", 0.8333, 0.1667, 0.4158], ["Ga", 0.0, 0.5, 0.3743], ["Ga", 0.1667, 0.8333, 0.3743], ["Ga", 0.0, 0.0, 0.3743], ["Ga", 0.1667, 0.3333, 0.3743], ["Ga", 0.3333, 0.6667, 0.3743], ["Ga", 0.3333, 0.1667, 0.3743], ["Ga", 0.5, 0.5, 0.3743], ["Ga", 0.6667, 0.8333, 0.3743], ["Ga", 0.5, 0.0, 0.3743], ["Ga", 0.6667, 0.3333, 0.3743], ["Ga", 0.8333, 0.6667, 0.3743], ["Ga", 0.8333, 0.1667, 0.3743], ["N", 0.1667, 0.6667, 0.3608], ["N", 0.3333, 1.0, 0.3608], ["N", 0.1667, 0.1667, 0.3608], ["N", 0.3333, 0.5, 0.3608], ["N", 0.5, 0.8333, 0.3608], ["N", 0.5, 0.3333, 0.3608], ["N", 0.6667, 0.6667, 0.3608], ["N", 0.8333, 1.0, 0.3608], ["N", 0.6667, 0.1667, 0.3608], ["N", 0.8333, 0.5, 0.3608], ["N", 0.0, 0.8333, 0.3608], ["N", 1.0, 0.3333, 0.3608], ["H", 0.3333, 1.0, 0.3392], ["H", 0.1667, 0.1667, 0.3392], ["H", 0.3333, 0.5, 0.3392], ["H", 0.5, 0.8333, 0.3392], ["H", 0.6667, 0.6667, 0.3392], ["H", 0.6667, 0.1667, 0.3392], ["H", 0.8333, 0.5, 0.3392], ["H", 0.0, 0.8333, 0.3392], ["H", 1.0, 0.3333, 0.3392], ["Ga", 0.9941, 0.4987, 0.0014], ["Ga", 0.1616, 0.8293, 0.999], ["Ga", 0.9979, 0.0062, 0.0029], ["Ga", 0.1624, 0.3318, 0.9981], ["Ga", 0.3338, 0.6733, 0.9985], ["Ga", 0.3251, 0.1675, 0.9971], ["Ga", 0.5032, 0.5025, 0.0002], ["Ga", 0.6638, 0.8287, 0.0], ["Ga", 0.4922, 0.991, 0.0044], ["Ga", 0.6646, 0.3328, 0.007], ["Ga", 0.8361, 0.6702, 0.0005], ["Ga", 0.8315, 0.1566, 0.9968], ["N", 0.1638, 0.6648, 0.0135], ["N", 0.3294, 0.0004, 0.0118], ["N", 0.1696, 0.1738, 0.015], ["N", 0.3338, 0.5036, 0.0117], ["N", 0.502, 0.8327, 0.0153], ["N", 0.4954, 0.3301, 0.0131], ["N", 0.6677, 0.6661, 0.0141], ["N", 0.823, 0.995, 0.0146], ["N", 0.6631, 0.1625, 0.012], ["N", 0.8285, 0.5006, 0.0154], ["N", 1.0, 0.8363, 0.0144], ["N", 0.9931, 0.3282, 0.0123], ["Ga", 0.1671, 0.667, 0.0548], ["Ga", 0.3312, 0.0003, 0.0547], ["Ga", 0.1676, 0.1685, 0.0553], ["Ga", 0.3327, 0.5004, 0.0539], ["Ga", 0.5006, 0.8319, 0.056], ["Ga", 0.4971, 0.3327, 0.0553], ["Ga", 0.6672, 0.667, 0.0551], ["Ga", 0.8315, 0.9993, 0.0553], ["Ga", 0.6678, 0.1653, 0.0555], ["Ga", 0.8344, 0.502, 0.0564], ["Ga", 0.0002, 0.8339, 0.0552], ["Ga", 0.9996, 0.3319, 0.0541], ["N", 0.0, 0.5, 0.0686], ["N", 0.1667, 0.8333, 0.0686], ["N", 0.0, 0.0, 0.0686], ["N", 0.1667, 0.3333, 0.0686], ["N", 0.3333, 0.6667, 0.0686], ["N", 0.3333, 0.1667, 0.0686], ["N", 0.5, 0.5, 0.0686], ["N", 0.6667, 0.8333, 0.0686], ["N", 0.5, 0.0, 0.0686], ["N", 0.6667, 0.3333, 0.0686], ["N", 0.8333, 0.6667, 0.0686], ["N", 0.8333, 0.1667, 0.0686], ["Ga", 0.0, 0.5, 0.11], ["Ga", 0.1667, 0.8333, 0.11], ["Ga", 0.0, 0.0, 0.11], ["Ga", 0.1667, 0.3333, 0.11], ["Ga", 0.3333, 0.6667, 0.11], ["Ga", 0.3333, 0.1667, 0.11], ["Ga", 0.5, 0.5, 0.11], ["Ga", 0.6667, 0.8333, 0.11], ["Ga", 0.5, 0.0, 0.11], ["Ga", 0.6667, 0.3333, 0.11], ["Ga", 0.8333, 0.6667, 0.11], ["Ga", 0.8333, 0.1667, 0.11], ["N", 0.1667, 0.6667, 0.1236], ["N", 0.3333, 1.0, 0.1236], ["N", 0.1667, 0.1667, 0.1236], ["N", 0.3333, 0.5, 0.1236], ["N", 0.5, 0.8333, 0.1236], ["N", 0.5, 0.3333, 0.1236], ["N", 0.6667, 0.6667, 0.1236], ["N", 0.8333, 1.0, 0.1236], ["N", 0.6667, 0.1667, 0.1236], ["N", 0.8333, 0.5, 0.1236], ["N", 0.0, 0.8333, 0.1236], ["N", 1.0, 0.3333, 0.1236], ["Ga", 0.1667, 0.6667, 0.1651], ["Ga", 0.3333, 1.0, 0.1651], ["Ga", 0.1667, 0.1667, 0.1651], ["Ga", 0.3333, 0.5, 0.1651], ["Ga", 0.5, 0.8333, 0.1651], ["Ga", 0.5, 0.3333, 0.1651], ["Ga", 0.6667, 0.6667, 0.1651], ["Ga", 0.8333, 1.0, 0.1651], ["Ga", 0.6667, 0.1667, 0.1651], ["Ga", 0.8333, 0.5, 0.1651], ["Ga", 0.0, 0.8333, 0.1651], ["Ga", 1.0, 0.3333, 0.1651], ["N", 0.0, 0.5, 0.1786], ["N", 0.1667, 0.8333, 0.1786], ["N", 0.0, 0.0, 0.1786], ["N", 0.1667, 0.3333, 0.1786], ["N", 0.3333, 0.6667, 0.1786], ["N", 0.3333, 0.1667, 0.1786], ["N", 0.5, 0.5, 0.1786], ["N", 0.6667, 0.8333, 0.1786], ["N", 0.5, 0.0, 0.1786], ["N", 0.6667, 0.3333, 0.1786], ["N", 0.8333, 0.6667, 0.1786], ["N", 0.8333, 0.1667, 0.1786], ["Ga", 0.0, 0.5, 0.2201], ["Ga", 0.1667, 0.8333, 0.2201], ["Ga", 0.0, 0.0, 0.2201], ["Ga", 0.1667, 0.3333, 0.2201], ["Ga", 0.3333, 0.6667, 0.2201], ["Ga", 0.3333, 0.1667, 0.2201], ["Ga", 0.5, 0.5, 0.2201], ["Ga", 0.6667, 0.8333, 0.2201], ["Ga", 0.5, 0.0, 0.2201], ["Ga", 0.6667, 0.3333, 0.2201], ["Ga", 0.8333, 0.6667, 0.2201], ["Ga", 0.8333, 0.1667, 0.2201], ["N", 0.1667, 0.6667, 0.2336], ["N", 0.3333, 1.0, 0.2336], ["N", 0.1667, 0.1667, 0.2336], ["N", 0.3333, 0.5, 0.2336], ["N", 0.5, 0.8333, 0.2336], ["N", 0.5, 0.3333, 0.2336], ["N", 0.6667, 0.6667, 0.2336], ["N", 0.8333, 1.0, 0.2336], ["N", 0.6667, 0.1667, 0.2336], ["N", 0.8333, 0.5, 0.2336], ["N", 0.0, 0.8333, 0.2336], ["N", 1.0, 0.3333, 0.2336], ["H", 0.3333, 1.0, 0.2553], ["H", 0.1667, 0.1667, 0.2553], ["H", 0.3333, 0.5, 0.2553], ["H", 0.5, 0.8333, 0.2553], ["H", 0.6667, 0.6667, 0.2553], ["H", 0.6667, 0.1667, 0.2553], ["H", 0.8333, 0.5, 0.2553], ["H", 0.0, 0.8333, 0.2553], ["H", 1.0, 0.3333, 0.2553], ["O", 0.3521, 0.7573, 0.6934], ["Y", 0.8403, 0.4378, 0.7542], ["Y", 0.8497, 0.809, 0.8808], ["O", 0.8532, 0.6854, 0.6366], ["O", 0.0292, 0.0111, 0.6329], ["O", 0.5825, 0.54, 0.7737], ["O", 0.9881, 0.4761, 0.6382], ["O", 0.0004, 0.7733, 0.9109], ["O", 0.1949, 0.0488, 0.8992], ["O", 0.8382, 0.8203, 0.8019], ["O", 0.2908, 0.7218, 0.7573], ["Y", 0.6631, 0.1447, 0.7912], ["O", 0.065, 0.2147, 0.8216], ["Y", 0.0739, 0.9861, 0.7159], ["O", 0.5523, 0.6706, 0.6849], ["O", 0.3787, 0.5803, 0.8137], ["O", 0.1531, 0.4493, 0.6891], ["O", 0.1179, 0.9194, 0.782], ["O", 0.6942, 0.1367, 0.8452], ["Y", 0.3424, 0.3732, 0.9368], ["Ga", 0.1779, 0.1826, 0.6513], ["O", 0.8979, 0.6136, 0.7849], ["O", 0.3018, 0.1807, 0.9592], ["O", 0.3333, 0.6971, 0.634], ["Ga", 0.146, 0.8735, 0.8841], ["Y", 0.0184, 0.2583, 0.7772], ["O", 0.517, 0.0098, 0.6311], ["Y", 0.698, 0.5783, 0.8123], ["O", 0.0333, 0.8424, 0.8539], ["Y", 0.4462, 0.2887, 0.7599], ["O", 0.3906, 0.6118, 0.9152], ["O", 0.6686, 0.6365, 0.9066], ["O", 0.5715, 0.7507, 0.7412], ["Y", 0.3082, 0.8897, 0.7803], ["O", 0.8673, 0.8125, 0.7387], ["O", 0.0009, 0.1183, 0.7414], ["Ga", 0.6574, 0.1683, 0.6499], ["Y", 0.5086, 0.5789, 0.875], ["O", 0.9505, 0.4979, 0.9642], ["O", 0.1511, 0.4385, 0.7488], ["O", 0.4822, 0.0853, 0.7609], ["O", 0.8761, 0.9954, 0.8533], ["O", 0.784, 0.2152, 0.75], ["O", 0.2652, 0.1459, 0.8404], ["Ga", 0.5274, 0.799, 0.7057], ["O", 0.8092, 0.1587, 0.9582], ["O", 0.2158, 0.7417, 0.8204], ["O", 0.2742, 0.1482, 0.7291], ["O", 0.6549, 0.9841, 0.7095], ["Y", 0.2955, 0.3518, 0.8246], ["O", 0.9955, 0.0612, 0.9676], ["Ga", 0.0209, 0.8514, 0.6469], ["O", 0.8121, 0.5093, 0.8446], ["Y", 0.987, 0.3568, 0.937], ["Y", 0.2282, 0.6224, 0.8859], ["O", 0.0787, 0.848, 0.683], ["O", 0.8894, 0.2015, 0.9025], ["O", 0.8074, 0.1569, 0.6333], ["Y", 0.0555, 0.9995, 0.8229], ["O", 0.5045, 0.9094, 0.8079], ["O", 0.1308, 0.8251, 0.9611], ["Y", 0.2038, 0.3055, 0.7174], ["Y", 0.4952, 0.3188, 0.6627], ["Y", 0.001, 0.554, 0.823], ["O", 0.6139, 0.3128, 0.8002], ["Y", 0.1671, 0.6059, 0.72], ["O", 0.3197, 0.333, 0.6762], ["O", 0.8702, 0.9347, 0.9183], ["O", 0.0857, 0.4585, 0.8566], ["O", 0.6654, 0.3311, 0.6341], ["O", 0.639, 0.7915, 0.9605], ["O", 0.4979, 0.1215, 0.6775], ["O", 0.6852, 0.8163, 0.6351], ["O", 0.3429, 0.3514, 0.891], ["O", 0.2908, 0.8437, 0.8865], ["Y", 0.0785, 0.9778, 0.9391], ["O", 0.4858, 0.1649, 0.8796], ["Ga", 0.9351, 0.7895, 0.7729], ["Y", 0.3386, 0.5399, 0.6604], ["O", 0.4163, 0.4526, 0.7304], ["Ga", 0.4853, 0.7743, 0.9375], ["Ga", 0.376, 0.7369, 0.8246], ["O", 0.0716, 0.5642, 0.9169], ["Y", 0.5159, 0.9832, 0.8771], ["O", 0.4546, 0.758, 0.8611], ["Ga", 0.6643, 0.6617, 0.6527], ["Y", 0.6268, 0.311, 0.8462], ["Y", 0.3861, 0.5691, 0.7658], ["Ga", 0.6866, 0.6627, 0.9444], ["O", 0.0584, 0.1368, 0.6837], ["O", 0.7844, 0.2853, 0.6816], ["O", 0.6818, 0.5342, 0.6796], ["Y", 0.7785, 0.9694, 0.7453], ["O", 0.5075, 0.5073, 0.6344], ["Y", 0.6364, 0.5907, 0.7244], ["O", 0.368, 0.7705, 0.965], ["O", 0.5311, 0.5038, 0.9614], ["O", 0.3233, 0.168, 0.6339], ["Y", 0.8662, 0.5151, 0.6704], ["Ga", 0.3304, 0.1869, 0.877], ["Y", 0.9246, 0.2214, 0.8551], ["O", 0.9519, 0.5534, 0.7163], ["O", 0.9128, 0.3635, 0.7979], ["Y", 0.9749, 0.2846, 0.6625], ["O", 0.1687, 0.3711, 0.9594], ["O", 0.1615, 0.8325, 0.6305], ["Y", 0.7045, 0.8925, 0.8235], ["O", 0.512, 0.4295, 0.8433], ["O", 0.1579, 0.3272, 0.6334], ["O", 0.6408, 0.3739, 0.733], ["O", 0.7992, 0.0466, 0.7893], ["O", 0.2806, 0.3234, 0.781], ["Ga", 0.7931, 0.0421, 0.9263], ["Y", 0.3395, 0.884, 0.6574], ["Y", 0.6154, 0.1577, 0.7174], ["O", 0.843, 0.6777, 0.9612], ["O", 0.6831, 0.712, 0.8483], ["O", 0.5971, 0.9406, 0.9168], ["Ga", 0.0108, 0.662, 0.9406]]}, "structure_after_r2scan": {"lattice_angstrom": [[9.567, 5.524, 0.0], [-9.567, 5.524, 0.0], [0.0, 0.0, 47.202]], "sites_fractional": [["Ga", 0.0011, 0.4968, 0.5986], ["Ga", 0.1683, 0.8305, 0.5915], ["Ga", 0.0027, 0.002, 0.5937], ["Ga", 0.1664, 0.3329, 0.5938], ["Ga", 0.3353, 0.6715, 0.5956], ["Ga", 0.3335, 0.1646, 0.5946], ["Ga", 0.5016, 0.5004, 0.5948], ["Ga", 0.6703, 0.8316, 0.5966], ["Ga", 0.5044, 0.9996, 0.5924], ["Ga", 0.668, 0.3339, 0.5947], ["Ga", 0.8372, 0.6681, 0.5951], ["Ga", 0.8307, 0.1639, 0.5941], ["N", 0.1644, 0.6604, 0.581], ["N", 0.3358, 0.0003, 0.5802], ["N", 0.1693, 0.168, 0.5804], ["N", 0.3347, 0.5019, 0.5819], ["N", 0.5047, 0.8322, 0.5808], ["N", 0.5006, 0.333, 0.5814], ["N", 0.6698, 0.6645, 0.5812], ["N", 0.8348, 0.9994, 0.5812], ["N", 0.6684, 0.1695, 0.58], ["N", 0.837, 0.501, 0.5826], ["N", 0.0002, 0.8335, 0.5805], ["N", 0.9991, 0.3326, 0.5815], ["Ga", 0.1659, 0.6642, 0.5398], ["Ga", 0.3341, 0.0008, 0.5391], ["Ga", 0.1672, 0.167, 0.5393], ["Ga", 0.3337, 0.5008, 0.5401], ["Ga", 0.5009, 0.8326, 0.5397], ["Ga", 0.5002, 0.3335, 0.5399], ["Ga", 0.6674, 0.6667, 0.54], ["Ga", 0.833, 0.9996, 0.5399], ["Ga", 0.6672, 0.1675, 0.5391], ["Ga", 0.8347, 0.5006, 0.5405], ["Ga", 0.9992, 0.8331, 0.5392], ["Ga", 0.9997, 0.3338, 0.5401], ["N", 0.0, 0.5, 0.5258], ["N", 0.1667, 0.8333, 0.5258], ["N", 0.0, 0.0, 0.5258], ["N", 0.1667, 0.3333, 0.5258], ["N", 0.3333, 0.6667, 0.5258], ["N", 0.3333, 0.1667, 0.5258], ["N", 0.5, 0.5, 0.5258], ["N", 0.6667, 0.8333, 0.5258], ["N", 0.5, 0.0, 0.5258], ["N", 0.6667, 0.3333, 0.5258], ["N", 0.8333, 0.6667, 0.5258], ["N", 0.8333, 0.1667, 0.5258], ["Ga", 0.0, 0.5, 0.4844], ["Ga", 0.1667, 0.8333, 0.4844], ["Ga", 0.0, 0.0, 0.4844], ["Ga", 0.1667, 0.3333, 0.4844], ["Ga", 0.3333, 0.6667, 0.4844], ["Ga", 0.3333, 0.1667, 0.4844], ["Ga", 0.5, 0.5, 0.4844], ["Ga", 0.6667, 0.8333, 0.4844], ["Ga", 0.5, 0.0, 0.4844], ["Ga", 0.6667, 0.3333, 0.4844], ["Ga", 0.8333, 0.6667, 0.4844], ["Ga", 0.8333, 0.1667, 0.4844], ["N", 0.1667, 0.6667, 0.4708], ["N", 0.3333, 1.0, 0.4708], ["N", 0.1667, 0.1667, 0.4708], ["N", 0.3333, 0.5, 0.4708], ["N", 0.5, 0.8333, 0.4708], ["N", 0.5, 0.3333, 0.4708], ["N", 0.6667, 0.6667, 0.4708], ["N", 0.8333, 1.0, 0.4708], ["N", 0.6667, 0.1667, 0.4708], ["N", 0.8333, 0.5, 0.4708], ["N", 0.0, 0.8333, 0.4708], ["N", 1.0, 0.3333, 0.4708], ["Ga", 0.1667, 0.6667, 0.4293], ["Ga", 0.3333, 1.0, 0.4293], ["Ga", 0.1667, 0.1667, 0.4293], ["Ga", 0.3333, 0.5, 0.4293], ["Ga", 0.5, 0.8333, 0.4293], ["Ga", 0.5, 0.3333, 0.4293], ["Ga", 0.6667, 0.6667, 0.4293], ["Ga", 0.8333, 1.0, 0.4293], ["Ga", 0.6667, 0.1667, 0.4293], ["Ga", 0.8333, 0.5, 0.4293], ["Ga", 0.0, 0.8333, 0.4293], ["Ga", 1.0, 0.3333, 0.4293], ["N", 0.0, 0.5, 0.4158], ["N", 0.1667, 0.8333, 0.4158], ["N", 0.0, 0.0, 0.4158], ["N", 0.1667, 0.3333, 0.4158], ["N", 0.3333, 0.6667, 0.4158], ["N", 0.3333, 0.1667, 0.4158], ["N", 0.5, 0.5, 0.4158], ["N", 0.6667, 0.8333, 0.4158], ["N", 0.5, 0.0, 0.4158], ["N", 0.6667, 0.3333, 0.4158], ["N", 0.8333, 0.6667, 0.4158], ["N", 0.8333, 0.1667, 0.4158], ["Ga", 0.0, 0.5, 0.3743], ["Ga", 0.1667, 0.8333, 0.3743], ["Ga", 0.0, 0.0, 0.3743], ["Ga", 0.1667, 0.3333, 0.3743], ["Ga", 0.3333, 0.6667, 0.3743], ["Ga", 0.3333, 0.1667, 0.3743], ["Ga", 0.5, 0.5, 0.3743], ["Ga", 0.6667, 0.8333, 0.3743], ["Ga", 0.5, 0.0, 0.3743], ["Ga", 0.6667, 0.3333, 0.3743], ["Ga", 0.8333, 0.6667, 0.3743], ["Ga", 0.8333, 0.1667, 0.3743], ["N", 0.1667, 0.6667, 0.3608], ["N", 0.3333, 1.0, 0.3608], ["N", 0.1667, 0.1667, 0.3608], ["N", 0.3333, 0.5, 0.3608], ["N", 0.5, 0.8333, 0.3608], ["N", 0.5, 0.3333, 0.3608], ["N", 0.6667, 0.6667, 0.3608], ["N", 0.8333, 1.0, 0.3608], ["N", 0.6667, 0.1667, 0.3608], ["N", 0.8333, 0.5, 0.3608], ["N", 0.0, 0.8333, 0.3608], ["N", 1.0, 0.3333, 0.3608], ["H", 0.3333, 1.0, 0.3392], ["H", 0.1667, 0.1667, 0.3392], ["H", 0.3333, 0.5, 0.3392], ["H", 0.5, 0.8333, 0.3392], ["H", 0.6667, 0.6667, 0.3392], ["H", 0.6667, 0.1667, 0.3392], ["H", 0.8333, 0.5, 0.3392], ["H", 0.0, 0.8333, 0.3392], ["H", 1.0, 0.3333, 0.3392], ["Ga", 0.9948, 0.4999, 0.0011], ["Ga", 0.1615, 0.8328, 0.9987], ["Ga", 0.998, 0.0074, 0.0025], ["Ga", 0.1615, 0.3324, 0.9972], ["Ga", 0.3387, 0.6811, 0.9996], ["Ga", 0.3264, 0.1677, 0.9971], ["Ga", 0.5044, 0.5032, 1.0], ["Ga", 0.6659, 0.8297, 0.0008], ["Ga", 0.4861, 0.9783, 0.9994], ["Ga", 0.6642, 0.3301, 0.006], ["Ga", 0.8362, 0.6691, 0.0], ["Ga", 0.8311, 0.1586, 0.9961], ["N", 0.1655, 0.6677, 0.013], ["N", 0.3313, 0.0004, 0.0114], ["N", 0.1705, 0.1754, 0.0147], ["N", 0.3343, 0.5057, 0.0109], ["N", 0.5056, 0.8322, 0.0165], ["N", 0.4966, 0.3312, 0.0129], ["N", 0.6693, 0.6661, 0.014], ["N", 0.8249, 0.998, 0.0144], ["N", 0.6586, 0.157, 0.0106], ["N", 0.8283, 0.4995, 0.015], ["N", 0.9987, 0.8363, 0.0142], ["N", 0.9938, 0.3297, 0.0121], ["Ga", 0.1672, 0.6674, 0.0546], ["Ga", 0.3329, 0.0006, 0.0539], ["Ga", 0.1678, 0.1687, 0.055], ["Ga", 0.3327, 0.5008, 0.0537], ["Ga", 0.5011, 0.8331, 0.0564], ["Ga", 0.4974, 0.3326, 0.0551], ["Ga", 0.6675, 0.6672, 0.0551], ["Ga", 0.8317, 0.9998, 0.0551], ["Ga", 0.6661, 0.1631, 0.0544], ["Ga", 0.834, 0.5017, 0.0561], ["Ga", 0.0001, 0.834, 0.055], ["Ga", 0.9996, 0.332, 0.0539], ["N", 0.0, 0.5, 0.0686], ["N", 0.1667, 0.8333, 0.0686], ["N", 0.0, 0.0, 0.0686], ["N", 0.1667, 0.3333, 0.0686], ["N", 0.3333, 0.6667, 0.0686], ["N", 0.3333, 0.1667, 0.0686], ["N", 0.5, 0.5, 0.0686], ["N", 0.6667, 0.8333, 0.0686], ["N", 0.5, 0.0, 0.0686], ["N", 0.6667, 0.3333, 0.0686], ["N", 0.8333, 0.6667, 0.0686], ["N", 0.8333, 0.1667, 0.0686], ["Ga", 0.0, 0.5, 0.11], ["Ga", 0.1667, 0.8333, 0.11], ["Ga", 0.0, 0.0, 0.11], ["Ga", 0.1667, 0.3333, 0.11], ["Ga", 0.3333, 0.6667, 0.11], ["Ga", 0.3333, 0.1667, 0.11], ["Ga", 0.5, 0.5, 0.11], ["Ga", 0.6667, 0.8333, 0.11], ["Ga", 0.5, 0.0, 0.11], ["Ga", 0.6667, 0.3333, 0.11], ["Ga", 0.8333, 0.6667, 0.11], ["Ga", 0.8333, 0.1667, 0.11], ["N", 0.1667, 0.6667, 0.1236], ["N", 0.3333, 1.0, 0.1236], ["N", 0.1667, 0.1667, 0.1236], ["N", 0.3333, 0.5, 0.1236], ["N", 0.5, 0.8333, 0.1236], ["N", 0.5, 0.3333, 0.1236], ["N", 0.6667, 0.6667, 0.1236], ["N", 0.8333, 1.0, 0.1236], ["N", 0.6667, 0.1667, 0.1236], ["N", 0.8333, 0.5, 0.1236], ["N", 0.0, 0.8333, 0.1236], ["N", 1.0, 0.3333, 0.1236], ["Ga", 0.1667, 0.6667, 0.1651], ["Ga", 0.3333, 1.0, 0.1651], ["Ga", 0.1667, 0.1667, 0.1651], ["Ga", 0.3333, 0.5, 0.1651], ["Ga", 0.5, 0.8333, 0.1651], ["Ga", 0.5, 0.3333, 0.1651], ["Ga", 0.6667, 0.6667, 0.1651], ["Ga", 0.8333, 1.0, 0.1651], ["Ga", 0.6667, 0.1667, 0.1651], ["Ga", 0.8333, 0.5, 0.1651], ["Ga", 0.0, 0.8333, 0.1651], ["Ga", 1.0, 0.3333, 0.1651], ["N", 0.0, 0.5, 0.1786], ["N", 0.1667, 0.8333, 0.1786], ["N", 0.0, 0.0, 0.1786], ["N", 0.1667, 0.3333, 0.1786], ["N", 0.3333, 0.6667, 0.1786], ["N", 0.3333, 0.1667, 0.1786], ["N", 0.5, 0.5, 0.1786], ["N", 0.6667, 0.8333, 0.1786], ["N", 0.5, 0.0, 0.1786], ["N", 0.6667, 0.3333, 0.1786], ["N", 0.8333, 0.6667, 0.1786], ["N", 0.8333, 0.1667, 0.1786], ["Ga", 0.0, 0.5, 0.2201], ["Ga", 0.1667, 0.8333, 0.2201], ["Ga", 0.0, 0.0, 0.2201], ["Ga", 0.1667, 0.3333, 0.2201], ["Ga", 0.3333, 0.6667, 0.2201], ["Ga", 0.3333, 0.1667, 0.2201], ["Ga", 0.5, 0.5, 0.2201], ["Ga", 0.6667, 0.8333, 0.2201], ["Ga", 0.5, 0.0, 0.2201], ["Ga", 0.6667, 0.3333, 0.2201], ["Ga", 0.8333, 0.6667, 0.2201], ["Ga", 0.8333, 0.1667, 0.2201], ["N", 0.1667, 0.6667, 0.2336], ["N", 0.3333, 1.0, 0.2336], ["N", 0.1667, 0.1667, 0.2336], ["N", 0.3333, 0.5, 0.2336], ["N", 0.5, 0.8333, 0.2336], ["N", 0.5, 0.3333, 0.2336], ["N", 0.6667, 0.6667, 0.2336], ["N", 0.8333, 1.0, 0.2336], ["N", 0.6667, 0.1667, 0.2336], ["N", 0.8333, 0.5, 0.2336], ["N", 0.0, 0.8333, 0.2336], ["N", 1.0, 0.3333, 0.2336], ["H", 0.3333, 1.0, 0.2553], ["H", 0.1667, 0.1667, 0.2553], ["H", 0.3333, 0.5, 0.2553], ["H", 0.5, 0.8333, 0.2553], ["H", 0.6667, 0.6667, 0.2553], ["H", 0.6667, 0.1667, 0.2553], ["H", 0.8333, 0.5, 0.2553], ["H", 0.0, 0.8333, 0.2553], ["H", 1.0, 0.3333, 0.2553], ["O", 0.3537, 0.7497, 0.6937], ["Y", 0.8121, 0.4549, 0.7525], ["Y", 0.8579, 0.8221, 0.8804], ["O", 0.8584, 0.6845, 0.6366], ["O", 0.0358, 0.0088, 0.6328], ["O", 0.6167, 0.5366, 0.769], ["O", 0.9871, 0.4722, 0.6378], ["O", 0.0057, 0.786, 0.9105], ["O", 0.2018, 0.0617, 0.8987], ["O", 0.8343, 0.8266, 0.7985], ["O", 0.2951, 0.7228, 0.7557], ["Y", 0.6616, 0.1475, 0.7926], ["O", 0.073, 0.2191, 0.8186], ["Y", 0.0765, 0.9845, 0.7157], ["O", 0.5594, 0.6777, 0.6845], ["O", 0.4051, 0.5945, 0.8131], ["O", 0.1499, 0.4453, 0.6895], ["O", 0.1232, 0.9206, 0.7818], ["O", 0.6846, 0.127, 0.8451], ["Y", 0.3442, 0.3778, 0.9369], ["Ga", 0.1818, 0.1809, 0.6518], ["O", 0.9091, 0.6164, 0.7868], ["O", 0.3036, 0.1856, 0.9591], ["O", 0.3341, 0.6909, 0.6342], ["Ga", 0.1517, 0.8858, 0.8838], ["Y", 0.0005, 0.2593, 0.7767], ["O", 0.514, 0.0061, 0.631], ["Y", 0.6996, 0.5829, 0.8119], ["O", 0.0401, 0.8526, 0.8532], ["Y", 0.4484, 0.2866, 0.7591], ["O", 0.3979, 0.6304, 0.9178], ["O", 0.6758, 0.6506, 0.9065], ["O", 0.571, 0.7419, 0.7414], ["Y", 0.3127, 0.8877, 0.7798], ["O", 0.8754, 0.8042, 0.7379], ["O", 0.9966, 0.1149, 0.7423], ["Ga", 0.657, 0.1624, 0.65], ["Y", 0.5169, 0.5892, 0.8748], ["O", 0.9548, 0.5057, 0.9639], ["O", 0.1508, 0.4371, 0.75], ["O", 0.4871, 0.0867, 0.7607], ["O", 0.8853, 0.0053, 0.8513], ["O", 0.7962, 0.2536, 0.7538], ["O", 0.2705, 0.156, 0.8403], ["Ga", 0.5304, 0.8004, 0.7068], ["O", 0.8161, 0.1699, 0.9574], ["O", 0.2207, 0.7379, 0.8187], ["O", 0.2724, 0.1477, 0.7295], ["O", 0.6651, 0.982, 0.7134], ["Y", 0.3003, 0.3618, 0.825], ["O", 0.9959, 0.0641, 0.9674], ["Ga", 0.0276, 0.8493, 0.647], ["O", 0.8172, 0.5245, 0.8455], ["Y", 0.9882, 0.367, 0.9356], ["Y", 0.2386, 0.6351, 0.8874], ["O", 0.0985, 0.8578, 0.6825], ["O", 0.89, 0.2162, 0.9006], ["O", 0.8081, 0.1549, 0.6329], ["Y", 0.0627, 0.0093, 0.8221], ["O", 0.5055, 0.908, 0.8067], ["O", 0.1337, 0.8312, 0.9607], ["Y", 0.1999, 0.302, 0.7181], ["Y", 0.4969, 0.3141, 0.6646], ["Y", 0.0053, 0.5579, 0.8254], ["O", 0.6209, 0.3219, 0.8], ["Y", 0.1604, 0.5993, 0.7204], ["O", 0.3207, 0.3307, 0.6766], ["O", 0.8834, 0.9547, 0.9166], ["O", 0.1092, 0.4712, 0.857], ["O", 0.6637, 0.3264, 0.6345], ["O", 0.6441, 0.7972, 0.961], ["O", 0.5018, 0.1133, 0.6785], ["O", 0.6924, 0.8171, 0.6341], ["O", 0.3508, 0.3653, 0.891], ["O", 0.295, 0.8541, 0.8854], ["Y", 0.0855, 0.988, 0.9388], ["O", 0.4934, 0.1784, 0.8792], ["Ga", 0.9415, 0.7886, 0.7733], ["Y", 0.3416, 0.5394, 0.6618], ["O", 0.4129, 0.4547, 0.7298], ["Ga", 0.4982, 0.7949, 0.9388], ["Ga", 0.3824, 0.7394, 0.8251], ["O", 0.0687, 0.5749, 0.9156], ["Y", 0.5212, 0.9951, 0.8779], ["O", 0.4587, 0.764, 0.8618], ["Ga", 0.6662, 0.6621, 0.6522], ["Y", 0.6389, 0.3213, 0.8463], ["Y", 0.3869, 0.569, 0.7654], ["Ga", 0.6864, 0.6663, 0.9444], ["O", 0.0601, 0.1331, 0.684], ["O", 0.7862, 0.2796, 0.6814], ["O", 0.6823, 0.5328, 0.6781], ["Y", 0.7816, 0.9453, 0.7486], ["O", 0.5073, 0.5067, 0.6345], ["Y", 0.6319, 0.5871, 0.7219], ["O", 0.3993, 0.8194, 0.9682], ["O", 0.5331, 0.5062, 0.961], ["O", 0.3294, 0.1705, 0.634], ["Y", 0.863, 0.5059, 0.6695], ["Ga", 0.3383, 0.2002, 0.8768], ["Y", 0.9317, 0.2349, 0.8511], ["O", 0.9452, 0.5532, 0.7158], ["O", 0.9044, 0.3407, 0.8107], ["Y", 0.9759, 0.2787, 0.6625], ["O", 0.1678, 0.3754, 0.9584], ["O", 0.1661, 0.8294, 0.63], ["Y", 0.7059, 0.8996, 0.8239], ["O", 0.5198, 0.4368, 0.8433], ["O", 0.1575, 0.322, 0.6334], ["O", 0.6249, 0.3628, 0.727], ["O", 0.795, 0.0491, 0.7884], ["O", 0.3064, 0.3399, 0.7819], ["Ga", 0.8032, 0.0585, 0.925], ["Y", 0.3392, 0.8798, 0.6584], ["Y", 0.6246, 0.1564, 0.7181], ["O", 0.8434, 0.6794, 0.9605], ["O", 0.6902, 0.7215, 0.8479], ["O", 0.6066, 0.9538, 0.9168], ["Ga", 0.0089, 0.6697, 0.9403]]}, "definitions": "The barrier for holes is the channel's valence edge less the insulator's, and that for electrons is the insulator's conduction edge less the channel's. By our own rule, the glass's valence edge passes over one filled level for every 20 anions, which in oxides usually puts it 0.2 to 0.7 eV under the highest, and with nitrogen can put it further. Its conduction edge passes over up to as many empty levels that are spread over fewer than ten atoms.", "run_times": ["r²SCAN and HSE06 on the channel's crystal (4 atoms): 11 s on 16 vCPUs (Intel Xeon).", "melt, quench and vibrations of the glass with PET-MAD, 6 runs (100 atoms): 1,458 to 2,044 s each on 4 vCPUs (AMD EPYC).", "r²SCAN relaxation of the glass in the DFT code, 6 runs (100 atoms): 153 to 437 s each on 16 vCPUs (AMD EPYC, Intel Xeon).", "levels of the glass in the DFT code, once with HSE06 and twice with dielectric-dependent PBE0, 6 runs (100 atoms): 248 to 917 s each on 16 vCPUs (AMD EPYC, Intel Xeon).", "melt and quench of the insulator on the channel with PET-MAD, 10 runs (287 atoms): 673 to 2,195 s each on 16 vCPUs (AMD EPYC, Intel Xeon).", "r²SCAN relaxation of the stack in the DFT code, 10 runs (377 atoms): 387 to 1,108 s each on 16 vCPUs (Intel Xeon)."]}